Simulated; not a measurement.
{"material": "PdSn₃ on AlP(001)", "family": "metallic compounds on III–V and II–VI semiconductors", "design": {"semiconductor": "AlP", "face": "(001)", "contact": "PdSn3"}, "name": "PdSn₃ on AlP(001)", "semiconductor": "AlP", "semiconductor_face": "(001)", "contact": "PdSn3", "contact_structure": "relaxed from COD 1536193", "contact_space_group": "Cmce", "spin": "none, so any magnetic order is left out", "terminating_element": null, "segregated_element": null, "method": "Periodic cells of alternating semiconductor and contact, each with two interfaces and its own orientation of the contact, which takes the strain. The learned potential PET-MAD chose each cell's endings and arrangement. Our DFT code then relaxed all but the semiconductor's middle in r²SCAN (PAW, 480 eV). A barrier joins r²SCAN's Fermi level to the bulk's HSE06 band edges through the electrostatic potential in that middle, with spin–orbit coupling in the valence edge. It and the interface energy are means of the cell's two interfaces. The interface energy is against the bulk semiconductor and the strained contact, whose strain energy is the learned potential's, at the chemical potentials given, which are in the middle of any range that is left free, and against the pure element for any added atoms. That with no reservoir has each cell at the potentials that favour it least, of those that the two crystals allow. A relaxation has settled once its forces are under 0.12 eV/Å and the next step promises under 0.03 eV, or once they are under 0.35 eV/Å and two steps have gained under 0.03 eV.", "check_against_measurements": {"summary": "This method failed its comparison with measurements on such contacts. Against 47 published barriers of cleanly laid contacts on III–V crystals, nearly all pure metals and two on an antimony-covered face, it was 0.30 eV off (root mean square), and 0.19 eV too low on average. The difference between two contacts on one crystal was 0.22 eV off, which is worse than the 0.17 eV of predicting none, though the difference between two semiconductors under one metal did beat that. These compounds, the ordered alloys and interface energies are unchecked. So these values are this method's, and aren't known to be a real contact's.", "properties": {}}, "notes": ["with one cell, the barrier is that of the arrangement found, and another search could give a different one", "every interface is clean and at 0 K; the search lets the outer 3 to 4 Å of each crystal mix, which for a reactive metal can take up most or all of the contact, as that may be only 11 Å thick", "the search is short and can miss the lowest arrangement, and the barriers have no image lowering or band bending", "the k-mesh is shifted to leave out the zone's centre, so states at a band's very edge aren't sampled; a negative barrier means that the Fermi level lies in the band, and its size is rough", "VASP supplied the band edges' small steps from the k-mesh to the true extrema, and the spin–orbit shift"], "caution": "Some of these results are doubtful; see the notes after them.", "electron_barrier_eV": 0.58, "hole_barrier_eV": 1.67, "hse06_band_gap_eV": 2.26, "interface_energy_J_per_m2": 0.56, "interface_energy_with_no_reservoir_J_per_m2": 0.98, "values_are": "means over the cells", "cells_without_a_result": 0, "barrier_standard_error_eV": 0.14, "barrier_standard_error_is": "from the 0.14 eV by which such a contact's cells usually scatter", "chemical_potentials_against_the_elements_eV": {"Al": -0.75, "P": -0.75, "Pd": -0.6, "Sn": -0.2}, "cells": [{"contact_face": "(100)", "contact_strains_percent": [-5.6, -6.4], "area_angstrom2": 74.9, "formula": "Al40P45Pd17Sn50", "electron_barrier_eV": 0.58, "hole_barrier_eV": 1.67, "interface_energy_J_per_m2": 0.56, "k_mesh": [4, 4, 1], "largest_force_eV_per_angstrom": 0.087, "relaxation_settled": true, "thickest_mixed_layer_angstrom": 0.0, "contact_atoms": 67, "contact_atoms_over_3.6_angstrom_from_the_semiconductors": 57, "structure_from_the_learned_potential": {"lattice_angstrom": [[3.869, 7.738, 0.0], [-7.738, 3.869, 0.0], [0.92, 1.399, 44.906]], "species": ["Sn", "Sn", "Sn", "Sn", "Sn", "Sn", "Sn", "Pd", "Sn", "Pd", "Sn", "Pd", "Sn", "Sn", "Pd", "Sn", "Sn", "Sn", "Sn", "Sn", "Sn", "P", "P", "P", "P", "P", "Al", "Al", "Al", "Al", "Al", "P", "P", "P", "P", "P", "Al", "Al", "Al", "Al", "Al", "P", "P", "P", "P", "P", "Al", "Al", "Al", "Al", "Al", "P", "P", "P", "P", "P", "Al", "Al", "Al", "Al", "Al", "P", "P", "P", "P", "P", "Al", "Al", "Al", "Al", "Al", "P", "P", "P", "P", "P", "Al", "Al", "Al", "Al", "Al", "P", "P", "P", "P", "P", "Al", "Al", "Al", "Al", "Al", "P", "P", "P", "P", "P", "Al", "Al", "Al", "Al", "Al", "P", "P", "P", "P", "P", "Sn", "Sn", "Sn", "Sn", "Sn", "Sn", "Pd", "Sn", "Pd", "Pd", "Sn", "Sn", "Sn", "Sn", "Pd", "Pd", "Sn", "Sn", "Sn", "Sn", "Sn", "Sn", "Pd", "Pd", "Pd", "Pd", "Sn", "Sn", "Sn", "Sn", "Sn", "Sn", "Sn", "Sn", "Sn", "Sn", "Sn", "Sn", "Sn", "Sn", "Sn", "Sn", "Pd", "Pd", "Pd", "Pd"], "cartesian_positions_angstrom": [[-4.381, 10.269, -16.988], [-3.982, 7.068, -16.842], [-6.884, 5.626, -16.763], [-1.021, 8.182, -16.809], [0.088, 4.961, -16.742], [-3.087, 4.004, -16.675], [-2.093, 1.146, -16.517], [-5.664, 3.161, -16.271], [-1.769, 6.014, -14.598], [0.86, 3.338, -14.508], [2.206, 5.662, -14.456], [-4.053, 7.298, -14.215], [-2.156, 9.293, -14.055], [-5.549, 4.832, -14.015], [1.901, 8.192, -13.838], [-1.707, 3.077, -13.8], [-0.056, 7.826, -12.173], [-0.041, 0.064, -12.095], [-3.767, 3.867, -11.881], [0.513, 3.821, -11.783], [-4.332, 7.688, -11.67], [-0.001, 5.893, -10.352], [-3.881, 9.77, -10.282], [-0.024, 9.63, -10.272], [0.008, 1.867, -10.221], [-3.846, 5.731, -10.131], [1.91, 5.87, -8.927], [-1.948, 9.68, -8.904], [-1.862, 5.808, -8.881], [-1.952, 1.936, -8.9], [-5.824, 5.743, -8.827], [1.929, 3.893, -7.577], [-1.934, 7.746, -7.541], [-1.916, 3.868, -7.538], [1.923, 7.758, -7.521], [-5.807, 3.828, -7.486], [-0.008, 7.743, -6.144], [-3.852, 3.868, -6.143], [-3.882, 7.741, -6.163], [-0.013, -0.003, -6.136], [0.016, 3.869, -6.154], [0.0, 9.673, -4.788], [-3.869, 5.804, -4.788], [-3.869, 9.673, -4.788], [0.0, 1.935, -4.788], [0.0, 5.804, -4.788], [1.935, 5.804, -3.42], [-1.935, 1.935, -3.42], [-1.935, 5.804, -3.42], [-1.935, 9.673, -3.42], [-5.804, 5.804, -3.42], [1.935, 7.738, -2.052], [-1.935, 3.869, -2.052], [-1.935, 7.738, -2.052], [-5.804, 3.869, -2.052], [1.935, 3.869, -2.052], [-3.869, 7.738, -0.684], [0.0, 0.0, -0.684], [0.0, 3.869, -0.684], [0.0, 7.738, -0.684], [-3.869, 3.869, -0.684], [-3.869, 9.673, 0.684], [0.0, 1.935, 0.684], [0.0, 5.804, 0.684], [-3.869, 1.935, 0.684], [-3.869, 5.804, 0.684], [-1.935, 5.804, 2.052], [-1.935, 9.673, 2.052], [-5.804, 5.804, 2.052], [1.935, 5.804, 2.052], [-1.935, 1.935, 2.052], [-1.935, 7.738, 3.42], [-5.804, 3.869, 3.42], [1.935, 3.869, 3.42], [1.935, 7.738, 3.42], [-1.935, 3.869, 3.42], [0.0, 3.869, 4.788], [0.0, 7.738, 4.788], [-3.869, 3.869, 4.788], [-3.869, 7.738, 4.788], [0.0, 0.0, 4.788], [-0.002, 5.804, 6.157], [-3.879, 1.937, 6.161], [-3.867, 5.803, 6.17], [-3.868, 9.674, 6.168], [0.006, 1.93, 6.164], [-1.938, 1.929, 7.509], [1.926, 5.804, 7.517], [-1.927, 5.816, 7.529], [-5.8, 5.784, 7.533], [-1.936, 9.678, 7.537], [-1.927, 3.863, 8.875], [-5.767, 7.735, 8.887], [1.878, 7.739, 8.902], [-1.885, 7.75, 8.934], [-5.843, 3.857, 8.945], [0.025, 3.867, 10.207], [-3.854, 3.841, 10.236], [-3.83, 7.77, 10.248], [3.774, 7.722, 10.272], [0.014, 7.775, 10.368], [-3.83, 5.804, 11.545], [-0.095, 1.95, 11.589], [0.035, 5.755, 11.618], [-3.919, 9.661, 11.669], [-3.829, 2.005, 11.753], [-5.818, 5.474, 13.087], [-1.939, 5.423, 13.231], [-2.009, 10.248, 13.29], [1.899, 5.344, 13.374], [-1.848, 2.488, 13.45], [-0.706, 7.663, 14.673], [-6.086, 7.133, 15.064], [2.661, 7.176, 15.538], [-2.503, 9.64, 15.831], [-1.066, 2.132, 15.996], [-3.595, 7.105, 15.992], [-6.352, 4.736, 16.263], [-0.124, 4.68, 16.598], [-3.671, 2.048, 16.779], [2.497, 5.197, 17.282], [-1.033, 7.295, 17.307], [-2.77, 9.109, 18.615], [-1.118, 2.119, 18.74], [-2.571, 5.623, 18.703], [1.292, 7.176, 18.748], [-5.181, 3.871, 18.895], [-5.418, 7.01, 18.867], [-1.134, 7.406, 20.243], [-6.814, 5.459, 20.492], [-4.95, 9.29, 20.348], [-2.875, 3.546, 20.369], [-5.35, 7.179, 22.06], [0.445, 9.065, 21.778], [0.562, 5.928, 21.853], [-5.119, 3.991, 22.058], [3.236, 7.635, 21.87], [-2.547, 5.768, 21.961], [-2.709, 8.928, 21.883], [-0.755, 3.099, 22.01], [-5.617, 7.984, 24.928], [-3.61, 2.07, 24.712], [0.357, 6.655, 24.829], [-5.402, 4.774, 24.946], [-2.287, 4.899, 24.863], [-4.225, 10.72, 24.749], [-0.466, 2.285, 24.864], [-2.386, 8.038, 24.718], [1.908, 8.345, 26.428], [-3.905, 6.503, 26.41], [-0.144, 4.458, 26.506], [-1.963, 10.223, 26.258]]}, "structure_relaxed_in_r2scan": {"lattice_angstrom": [[3.869, 7.738, 0.0], [-7.738, 3.869, 0.0], [0.91, 1.344, 44.954]], "species": ["Sn", "Sn", "Sn", "Sn", "Sn", "Sn", "Sn", "Pd", "Sn", "Pd", "Sn", "Pd", "Sn", "Sn", "Pd", "Sn", "Sn", "Sn", "Sn", "Sn", "Sn", "P", "P", "P", "P", "P", "Al", "Al", "Al", "Al", "Al", "P", "P", "P", "P", "P", "Al", "Al", "Al", "Al", "Al", "P", "P", "P", "P", "P", "Al", "Al", "Al", "Al", "Al", "P", "P", "P", "P", "P", "Al", "Al", "Al", "Al", "Al", "P", "P", "P", "P", "P", "Al", "Al", "Al", "Al", "Al", "P", "P", "P", "P", "P", "Al", "Al", "Al", "Al", "Al", "P", "P", "P", "P", "P", "Al", "Al", "Al", "Al", "Al", "P", "P", "P", "P", "P", "Al", "Al", "Al", "Al", "Al", "P", "P", "P", "P", "P", "Sn", "Sn", "Sn", "Sn", "Sn", "Sn", "Pd", "Sn", "Pd", "Pd", "Sn", "Sn", "Sn", "Sn", "Pd", "Pd", "Sn", "Sn", "Sn", "Sn", "Sn", "Sn", "Pd", "Pd", "Pd", "Pd", "Sn", "Sn", "Sn", "Sn", "Sn", "Sn", "Sn", "Sn", "Sn", "Sn", "Sn", "Sn", "Sn", "Sn", "Sn", "Sn", "Pd", "Pd", "Pd", "Pd"], "cartesian_positions_angstrom": [[-4.386, 10.294, -16.996], [-3.902, 7.073, -16.877], [-6.884, 5.77, -16.794], [-0.993, 8.316, -16.718], [0.009, 5.084, -16.773], [-3.103, 4.013, -16.637], [-2.042, 1.185, -16.518], [-5.717, 3.294, -16.272], [-1.75, 6.042, -14.518], [0.761, 3.46, -14.547], [2.206, 5.682, -14.469], [-4.044, 7.352, -14.254], [-2.225, 9.437, -13.992], [-5.519, 5.037, -14.106], [1.871, 8.201, -13.858], [-1.729, 3.07, -13.685], [-0.062, 7.808, -12.167], [-0.021, 0.02, -12.171], [-3.923, 3.822, -11.911], [0.529, 3.828, -11.759], [-4.324, 7.652, -11.678], [-0.005, 5.885, -10.333], [-3.892, 9.751, -10.305], [-0.023, 9.604, -10.265], [0.018, 1.825, -10.252], [-3.844, 5.69, -10.148], [1.913, 5.846, -8.934], [-1.958, 9.658, -8.924], [-1.872, 5.787, -8.887], [-1.94, 1.924, -8.925], [-5.821, 5.728, -8.852], [1.931, 3.872, -7.571], [-1.943, 7.731, -7.538], [-1.916, 3.85, -7.534], [1.925, 7.745, -7.525], [-5.81, 3.815, -7.493], [-0.009, 7.742, -6.16], [-3.856, 3.864, -6.157], [-3.884, 7.737, -6.171], [-0.014, -0.006, -6.149], [0.015, 3.866, -6.165], [0.0, 9.673, -4.788], [-3.869, 5.804, -4.788], [-3.869, 9.673, -4.788], [0.0, 1.935, -4.788], [0.0, 5.804, -4.788], [1.935, 5.804, -3.42], [-1.935, 1.935, -3.42], [-1.935, 5.804, -3.42], [-1.935, 9.673, -3.42], [-5.804, 5.804, -3.42], [1.935, 7.738, -2.052], [-1.935, 3.869, -2.052], [-1.935, 7.738, -2.052], [-5.804, 3.869, -2.052], [1.935, 3.869, -2.052], [-3.869, 7.738, -0.684], [0.0, 0.0, -0.684], [0.0, 3.869, -0.684], [0.0, 7.738, -0.684], [-3.869, 3.869, -0.684], [-3.869, 9.673, 0.684], [0.0, 1.935, 0.684], [0.0, 5.804, 0.684], [-3.869, 1.935, 0.684], [-3.869, 5.804, 0.684], [-1.935, 5.804, 2.052], [-1.935, 9.673, 2.052], [-5.804, 5.804, 2.052], [1.935, 5.804, 2.052], [-1.935, 1.935, 2.052], [-1.935, 7.738, 3.42], [-5.804, 3.869, 3.42], [1.935, 3.869, 3.42], [1.935, 7.738, 3.42], [-1.935, 3.869, 3.42], [0.0, 3.869, 4.788], [0.0, 7.738, 4.788], [-3.869, 3.869, 4.788], [-3.869, 7.738, 4.788], [0.0, 0.0, 4.788], [-0.009, 5.803, 6.15], [-3.883, 1.938, 6.156], [-3.871, 5.804, 6.164], [-3.872, 9.674, 6.164], [0.002, 1.93, 6.158], [-1.943, 1.935, 7.51], [1.919, 5.801, 7.516], [-1.933, 5.814, 7.53], [-5.806, 5.781, 7.535], [-1.94, 9.678, 7.542], [-1.933, 3.867, 8.873], [-5.784, 7.732, 8.875], [1.867, 7.741, 8.879], [-1.894, 7.746, 8.919], [-5.847, 3.858, 8.94], [0.017, 3.878, 10.222], [-3.859, 3.833, 10.247], [-3.844, 7.76, 10.236], [3.759, 7.717, 10.261], [0.007, 7.757, 10.361], [-3.853, 5.803, 11.54], [-0.135, 1.946, 11.568], [0.03, 5.762, 11.632], [-3.945, 9.652, 11.624], [-3.837, 1.98, 11.737], [-5.86, 5.458, 13.062], [-1.971, 5.443, 13.243], [-2.034, 10.224, 13.234], [1.925, 5.337, 13.378], [-1.876, 2.507, 13.435], [-0.701, 7.665, 14.712], [-6.059, 7.116, 15.046], [2.719, 7.152, 15.534], [-2.5, 9.605, 15.778], [-1.043, 2.085, 15.942], [-3.595, 7.059, 16.08], [-6.308, 4.707, 16.223], [-0.086, 4.631, 16.648], [-3.667, 2.222, 16.72], [2.614, 5.197, 17.31], [-1.071, 7.56, 17.383], [-2.739, 9.222, 18.673], [-1.097, 2.174, 18.726], [-2.285, 5.482, 18.571], [1.294, 7.208, 18.649], [-5.047, 4.04, 18.826], [-5.837, 7.115, 18.84], [-1.106, 7.374, 20.258], [-6.787, 5.396, 20.581], [-4.973, 9.323, 20.321], [-2.841, 3.58, 20.419], [-5.298, 7.183, 22.046], [0.479, 9.063, 21.839], [0.568, 5.88, 21.873], [-5.119, 3.93, 22.094], [3.211, 7.611, 21.975], [-2.552, 5.787, 22.001], [-2.697, 8.938, 21.881], [-0.733, 3.069, 22.048], [-5.592, 7.99, 24.936], [-3.573, 2.095, 24.781], [0.363, 6.669, 24.874], [-5.434, 4.766, 24.974], [-2.319, 4.882, 24.912], [-4.213, 10.681, 24.839], [-0.438, 2.285, 24.908], [-2.352, 8.029, 24.75], [1.928, 8.366, 26.479], [-3.909, 6.489, 26.452], [-0.142, 4.468, 26.529], [-1.92, 10.212, 26.337]]}}], "notes_on_the_results": {"notes": ["in cell 1 the two interfaces together are rich in the semiconductor's anions, as the search could choose among a face's endings and add atoms; a real contact with fewer to draw on could have another barrier", "the search could add or remove atoms at the chemical potentials given, as if from a reservoir, and the interface energy includes what that gained; had the two crystals been their only source, with pure elements left over, the same cells would give 0.98 J/m², or less if those elements reacted in turn"]}, "run_times": ["structure search with the learned potential PET-MAD (152 atoms): 920 s on 16 vCPUs (AMD EPYC).", "r²SCAN relaxation in our DFT code (152 atoms): 191 s on 16 vCPUs (AMD EPYC).", "r²SCAN single point in our DFT code (152 atoms): 907 s on 16 vCPUs (AMD EPYC)."]}